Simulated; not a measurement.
{"formula": "ZnCoF5", "space_group": "C2/c", "property": "band gap and magnetic moments under pressure", "method": {"name": "r²SCAN+U (U = 2.3 eV on Co), from cells of slightly less and more volume with the shape and atoms relaxed, at 0 K", "program": "dft", "known_error": "In our tests of r²SCAN on nine mostly stiff crystals without moments, the gap's dE/d ln V was on average 1.0 eV from the measured one and its dE/dP 7 meV per GPa, though a soft crystal's error per GPa can be many times that, and those tests say nothing of a magnet's slopes."}, "notes": ["The remaining notes are on the crystal's structure and ground state.", "In our tests on five chlorides and bromides, the gap in r²SCAN with a U was up to 1.5 eV too narrow. We have tested no fluoride, whose gap may be several eV too narrow.", "r²SCAN+U can choose the wrong magnetic order, or give one to a crystal that really has none."], "caution": "Some of these results are doubtful; see the notes after them.", "values": {"gap_slope_with_pressure_meV_per_GPa": -1.3, "gap_slope_with_log_volume_eV": 0.12, "least_direct_gap_slope_with_log_volume_eV": 0.07, "log_moment_slope_with_log_volume": 0.04, "hydrostatic_bulk_modulus_GPa": 87.1}, "structure": {"cell": {"a": 8.427, "b": 6.114, "c": 7.343, "beta": 116.22}, "sites": [["Zn", "4e", 0, 0.4689, 0.25], ["Co", "4a", 0, 0, 0], ["F", "4e", 0, 0.1224, 0.25], ["F", "8f", 0.0297, 0.3057, 0.9587], ["F", "8f", 0.2399, 0.0445, 0.6351]], "relaxed_in": "r²SCAN+U (U = 2.3 eV on Co)", "starting_structure": "a calculated one from the Materials Project"}, "ground_state": {"method": "r²SCAN+U", "program": "dft", "energy_above_hull_meV_per_atom": 33, "band_gap_eV": 2.17, "magnetic_order": "antiferromagnetic"}, "notes_on_the_results": {"notes": ["With 2% less and more volume (steps of 0.02 in ln V), and the shape and atoms relaxed, in the same magnetic order, the pressure changes by +1.77 and −1.72 GPa, which is a bulk modulus of 87.1 GPa. Each 1% of volume changes a by 0.37%, b by 0.34% and c by 0.34%, and the angles too.", "The r²SCAN+U gap changes by +1 meV when squeezed and by +6 meV when stretched, so dE/d ln V is 0.12 eV and dE/dP is −1.3 meV per GPa. The two sides differ, so that slope is rough.", "The least direct gap changes by +2 meV when squeezed and by +5 meV when stretched, so its dE/d ln V is 0.07 eV and its dE/dP is −0.8 meV per GPa. The two sides differ, so that slope is rough.", "The integral of the spin density's size, which is 0.56 μB per atom, changes by −0.07% when squeezed and by +0.08% when stretched, so d ln m/d ln V is 0.04.", "In this method a strain lowers the structure's energy, so it is mechanically unstable, and these results are for it with its symmetry kept.", "A slope of under 1 eV in the volume is within the method's error, so even its sign is unsure."]}, "run_times": {"this_property": ["r²SCAN+U relaxation in a fixed cell, 9 runs (28 atoms, 120 k-points, spin-polarised): from 34 s to 70 s (both of those: 4 steps) on 16 vCPUs, summing to 8.5 min.", "r²SCAN+U single point with band energies, 3 runs (28 atoms, 120 k-points, spin-polarised): from 44 s to 67 s (both of those: bands at 30 k-points) on 16 vCPUs (Intel Xeon), summing to 2.6 min.", "Together these used 3.0 vCPU-hours."]}}